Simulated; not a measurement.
{"formula": "Tb6Ni2Sn", "space_group": "Immm", "property": "electric field gradients and quadrupole couplings", "method": {"name": "r²SCAN", "program": "our DFT code", "known_error": "In our tests on 74 crystals, 83 quadrupole couplings of various elements lay typically 10% from the measured ones, and within 25% four times in five, though small ones can be far off."}, "notes": ["The gradients are for atoms at rest. Vzz is the tensor's principal value of largest size. A coupling is the size of eQVzz/h, for the isotope's tabulated quadrupole moment Q (Stone, IAEA, INDC(NDS)-0833, 2021). A site's number counts its element's sites in the structure's order.", "Spin–orbit coupling is left out, which can move the gradients at and beside Sn. In our tests it moved some heavy elements' by next to nothing, and Bi's in Bi₂Se₃ by over half.", "In our tests on five metals of lanthanides with 4f in the core, each relaxed in both codes, our DFT code's and VASP's gradients at atoms other than the lanthanide and Pt differed by up to a quarter, and small ones and their asymmetries by more.", "Any hyperfine field from the 4f moments of Tb is left out.", "The remaining notes are on the crystal's structure and ground state.", "Tb is calculated as trivalent, with its 4f electrons held in the core, so their moment and levels are left out. Its PAW file is pslibrary's, regenerated with an added f projector that was set by agreement with VASP.", "The ground state's values with spin–orbit coupling are our DFT code's without it, plus the changes that VASP finds in r²SCAN, since our DFT code can't add it with our PAW files that hold 4f electrons in the core."], "caution": "Some of these results are doubtful; see the notes after them.", "values": {"sites": {"Tb1": {"Vzz_1e21_V_per_m2": null}, "Tb2": {"Vzz_1e21_V_per_m2": null}, "Tb3": {"Vzz_1e21_V_per_m2": null}, "Ni1": {"Vzz_1e21_V_per_m2": 5.92, "asymmetry": 0.78, "Vzz_axis": "along c", "isotope": "61Ni", "quadrupole_coupling_size_MHz": 23.2, "highest_NQR_line_MHz": 12.7}, "Ni2": {"Vzz_1e21_V_per_m2": -6.54, "asymmetry": 0.85, "Vzz_axis": "along b", "isotope": "61Ni", "quadrupole_coupling_size_MHz": 25.6, "highest_NQR_line_MHz": 14.3}, "Sn1": {"Vzz_1e21_V_per_m2": 5.66, "asymmetry": 0.47}, "Sn2": {"Vzz_1e21_V_per_m2": -3.39, "asymmetry": 0.82}}}, "structure": {"cell": {"a": 9.289, "b": 9.79, "c": 10.123}, "sites": [["Tb", "8l", 0, 0.2947, 0.229], ["Tb", "8m", 0.1909, 0, 0.1743], ["Tb", "8n", 0.2948, 0.3192, 0], ["Ni", "4g", 0, 0.1438, 0], ["Ni", "4i", 0, 0, 0.3759], ["Sn", "2b", 0, 0.5, 0.5], ["Sn", "2d", 0.5, 0, 0.5]], "relaxed_in": "r²SCAN", "starting_structure": "a calculated one from the Materials Project"}, "ground_state": {"method": "r²SCAN", "program": "our DFT code", "energy_above_hull_meV_per_atom": 39, "magnetic_order_without_4f_moments": "none"}, "notes_on_the_results": {"notes": ["In 10²¹ V/m², Vzz comes out as −9.4 (asymmetry 0.91) at Tb1, −2.17 (asymmetry 0.01) at Tb2 and −17.0 (asymmetry 0.32) at Tb3. That isn't given as a value, since the 4f electrons are frozen as a round shell, which leaves out their own gradient.", "By Löwdin's projections, Ni1's d orbitals hold 8.85 electrons, and dxy + dx²−y² − (dxz + dyz)/2 − dz² is +0.04, with z along the axis of Vzz; Ni2's d orbitals hold 8.86 electrons, and dxy + dx²−y² − (dxz + dyz)/2 − dz² is −0.01, with z along the axis of Vzz. These counts move charge from anions to cations, so they compare only between sites with like neighbours, and to about 0.03 electron. A positive imbalance makes Vzz more positive, but uneven p orbitals, which aren't counted, often outweigh it.", "The gradient at Ni1 and Ni2 is less sure than the known error says. In our repeats of gradients over 0.3 × 10²¹ V/m² that passed our other checks, our DFT code's and VASP's sizes differed by over a quarter at 17 of 48 sites of Ni and 12 of 44 of Ir, against 4% of all others.", "At Sn1 and Sn2, a coarser mesh of k-points may change the gradient by up to a quarter, or by 0.04 × 10²¹ V/m² where it is small.", "Where the asymmetry is near 1, Vzz's sign and axis say little."]}, "run_times": {"this_property": ["Our DFT code, r²SCAN single point with electric field gradients, 2 runs (18 atoms): 29 s (192 k-points) and 42 s (500 k-points) on 16 vCPUs (AMD EPYC).", "Our DFT code, r²SCAN single point (18 atoms, 192 k-points): 33 s on 16 vCPUs (AMD EPYC).", "Together these used 28 vCPU-minutes."]}}